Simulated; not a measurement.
{"formula": "Ni2Zn3", "space_group": "P4/mmm", "property": "Bader charges", "method": {"name": "r²SCAN, with Bader's analysis of the density", "program": "our DFT code", "known_error": "In our tests on over 100 crystals, our DFT code's and VASP's mean charges of an element differed by 0.01 e in the median, and by about 0.3 e at most, in perchlorates, where our DFT code's match a calculation with all the electrons."}, "notes": ["Sites are numbered by element in the order of the structure's list, and are given only where an element's atoms differ by 0.05 e or more.", "A Bader charge is not an oxidation state: in a salt it's usually smaller, and in an alloy it also counts how the atoms share the space.", "Our own script averages the atoms' charges, and gives any maximum of the density on a bond between two like atoms of a non-metal or metalloid to those atoms.", "Electrons between the atoms, as in an electride, count as an atom's unless the density has a maximum there."], "caution": "The crystal's structure or ground state is in some doubt; see the notes after the results.", "structure": {"cell": {"a": 2.875, "c": 14.571}, "sites": [["Ni", "2g", 0, 0, 0.2116], ["Ni", "2g", 0, 0, 0.4042], ["Zn", "1a", 0, 0, 0], ["Zn", "1d", 0.5, 0.5, 0.5], ["Zn", "2h", 0.5, 0.5, 0.1151], ["Zn", "2h", 0.5, 0.5, 0.3075]], "relaxed_in": "r²SCAN", "starting_structure": "a calculated one from the Alexandria database"}, "values": {"mean_charges_e": {"Ni": -0.24, "Zn": 0.16}, "charges_of_unlike_sites_e": {"Zn1": -0.01, "Zn2": 0.23, "Zn3": 0.13, "Zn4": 0.24}, "mean_basin_volumes_Å3": {"Ni": 12.1, "Zn": 12.0}}, "ground_state": {"method": "r²SCAN", "program": "our DFT code", "energy_above_hull_meV_per_atom": 39, "magnetic_order": "none"}, "notes_on_the_results": {"notes": ["The remaining notes are on the crystal's structure and ground state.", "Started from a learned potential's guess instead, DFT relaxes the crystal into another form, with space group P4/mmm and 12.09 Å³ per atom, which is 6 meV per atom lower, and which the energy above the hull doesn't count."]}, "run_times": {"this_property": ["Our DFT code, r²SCAN single point with Bader charges (10 atoms, 864 k-points): 1.9 min on 4 vCPUs (Intel Xeon)."]}}